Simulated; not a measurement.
{"formula": "Y2WO6", "space_group": "P2_12_12_1", "property": "electronic permittivity and Born charges", "method": {"name": "HSE06 perturbation theory, with the ions held, on the structure from r²SCAN", "program": "dft", "known_error": "In our tests of HSE06 on 19 crystals without moments, the electronic permittivity was typically 2% from the measured one, and at worst 35% too low."}, "notes": ["The indices and the reflectance, at normal incidence, hold well below the gap and above the vibrations, and the polarisability is by Clausius and Mossotti's relation. A single permittivity is a mean over directions, and the single index and the reflectance follow from the mean electronic permittivity. The principal indices are listed lowest first, and the birefringence is their spread.", "Tensors have x along a and y in the plane of a and b, and a Born tensor is that of the atom at its site's listed position, with a row for each direction of the field. An element's sites are numbered in the structure's order.", "The structure's stability wasn't tested in HSE06.", "The values leave out spin–orbit coupling.", "The remaining notes are on the crystal's structure and ground state.", "A real form can lie above another if it is made at high pressure or temperature. DFT can also misrank two forms, as r²SCAN puts rutile above anatase, and hcp Co above bcc.", "In a wide-gap oxide of Ti, V, Nb, Ta, Mo or W, the gap in r²SCAN is typically 0 to 15% below the measured edge of absorption, by our tests."], "structure": {"cell": {"a": 5.231, "b": 8.58, "c": 20.807}, "sites": [["Y", "4a", 0.0083, 0.2478, 0.3006], ["Y", "4a", 0.0397, 0.7447, 0.932], ["Y", "4a", 0.0426, 0.0859, 0.0652], ["Y", "4a", 0.0886, 0.1041, 0.8347], ["W", "4a", 0.0142, 0.4773, 0.811], ["W", "4a", 0.0674, 0.4812, 0.0569], ["O", "4a", 0.1228, 0.8266, 0.6331], ["O", "4a", 0.1025, 0.8171, 0.4014], ["O", "4a", 0.179, 0.6218, 0.753], ["O", "4a", 0.1786, 0.1092, 0.3804], ["O", "4a", 0.1851, 0.0456, 0.502], ["O", "4a", 0.2074, 0.4517, 0.6212], ["O", "4a", 0.2139, 0.3793, 0.5025], ["O", "4a", 0.2081, 0.1263, 0.6407], ["O", "4a", 0.2262, 0.3181, 0.7784], ["O", "4a", 0.2407, 0.3249, 0.016], ["O", "4a", 0.2279, 0.4455, 0.3711], ["O", "4a", 0.2456, 0.0283, 0.2503]], "relaxed_in": "r²SCAN", "starting_structure": "a measured one from the Crystallography Open Database"}, "values": {"electronic_permittivity": 4.04, "refractive_index": 2.01, "principal_refractive_indices": [2.006, 2.008, 2.013], "birefringence": 0.007, "reflectance_below_the_gap": 0.112, "electronic_polarisability_Å3_per_formula_unit": 14.0, "electronic_permittivity_tensor": [[4.03, 0, 0], [0, 4.05, 0], [0, 0, 4.03]], "born_charges_e": [{"site": "Y1", "mean": 4.11, "tensor": [[4.56, -0.35, 0.02], [0.2, 4.0, 0.15], [0.2, 0.19, 3.76]]}, {"site": "Y2", "mean": 3.85, "tensor": [[3.52, -0.2, -0.07], [-0.14, 4.31, 0.08], [-0.04, 0.05, 3.72]]}, {"site": "Y3", "mean": 4.13, "tensor": [[4.37, -0.01, 0.27], [0, 3.83, 0.09], [0.32, 0.11, 4.17]]}, {"site": "Y4", "mean": 3.82, "tensor": [[3.33, 0.37, 0.54], [-0.2, 3.91, -0.13], [0.39, -0.32, 4.22]]}, {"site": "W1", "mean": 6.82, "tensor": [[6.64, -0.09, -0.3], [-0.24, 7.0, -0.37], [0.1, 0.23, 6.82]]}, {"site": "W2", "mean": 6.37, "tensor": [[6.5, 0.09, -0.24], [0.25, 6.34, -0.17], [-0.24, -0.22, 6.27]]}, {"site": "O1", "mean": -2.37, "tensor": [[-1.9, 0.25, 1.05], [0.3, -2.95, -0.89], [1.0, -0.63, -2.26]]}, {"site": "O2", "mean": -2.43, "tensor": [[-2.12, 0.44, 1.04], [0.51, -3.21, -0.52], [1.06, -0.48, -1.96]]}, {"site": "O3", "mean": -2.45, "tensor": [[-2.29, -0.91, -0.03], [-1.06, -2.45, 0.84], [-0.06, 0.63, -2.6]]}, {"site": "O4", "mean": -2.53, "tensor": [[-2.46, -0.42, 0.35], [-0.48, -2.59, 0.56], [0.14, 0.44, -2.55]]}, {"site": "O5", "mean": -2.4, "tensor": [[-2.82, -0.18, -1.13], [-0.07, -1.71, -0.26], [-1.15, -0.31, -2.67]]}, {"site": "O6", "mean": -2.34, "tensor": [[-2.69, -0.35, 1.13], [-0.27, -1.79, 0.24], [1.17, 0.16, -2.54]]}, {"site": "O7", "mean": -2.51, "tensor": [[-2.45, -0.59, -0.05], [-0.68, -2.57, -0.59], [-0.05, -0.58, -2.53]]}, {"site": "O8", "mean": -2.55, "tensor": [[-2.71, -0.87, 0.1], [-0.72, -2.53, 0.6], [0.06, 0.75, -2.41]]}, {"site": "O9", "mean": -2.5, "tensor": [[-2.31, 0.93, 1.01], [1.19, -3.18, -0.62], [0.96, -0.69, -2.01]]}, {"site": "O10", "mean": -2.13, "tensor": [[-1.86, 0.58, 0.95], [0.62, -2.72, -0.58], [0.92, -0.48, -1.83]]}, {"site": "O11", "mean": -2.51, "tensor": [[-2.8, -0.17, 0.93], [-0.1, -2.02, 0.2], [1.01, 0.33, -2.69]]}, {"site": "O12", "mean": -2.37, "tensor": [[-2.51, 0.22, 1.12], [0.19, -1.69, 0.16], [1.11, -0.02, -2.91]]}]}, "ground_state": {"method": "r²SCAN", "program": "dft", "energy_above_hull_meV_per_atom": 25, "magnetic_order": "none"}, "notes_on_the_results": {"notes": ["The remaining notes are on the crystal's structure and ground state.", "The crystal lies 25 meV per atom above another structure of this formula, one from the Materials Project in space group P2/c."]}, "run_times": {"this_property": ["HSE06 single point (72 atoms, 6 k-points): 89 s on 16 vCPUs (AMD EPYC).", "HSE06 DFPT permittivity and Born charges with their ground state (72 atoms, 6 k-points, further k-points of its own for the field's response): 4.8 min on 32 vCPUs (AMD EPYC).", "Together these used 3.0 vCPU-hours."]}}